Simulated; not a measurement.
{"formula": "VCr2Rh5", "space_group": "I4/mmm", "property": "magnetic moments under pressure", "method": {"name": "r²SCAN, from cells of slightly less and more volume with the shape and atoms relaxed, at 0 K", "program": "dft", "known_error": "In our tests of r²SCAN on three strongly magnetic metals, the net moment's fall with pressure was within 12% of the measured one in two of them, but three times too small in YFe₂, and in 29 crystals whose d ln m/d ln V was 1 or more, another meta-GGA found no magnetic order in half, and typically differed by a factor of two in the rest."}, "notes": ["r²SCAN can give V, Cr or Mn moments that are too large, or that the real metal lacks, and may then make it far too soft. In one test, on ten metals in which a third or more of the atoms were of those elements and had at least 1 μB, three bulk moduli were 24 to 43% below the measured ones, and the rest within 18%.", "The remaining notes are on the crystal's structure and ground state.", "r²SCAN puts the magnetic metals Cr, Fe and Co too low in energy beside many of their compounds, so one that has been made can seem unstable, most of all where that element is among its competing phases.", "r²SCAN can give a metal moments that are too large, or that the real one lacks, and can choose the wrong order."], "structure": {"cell": {"a": 5.398, "c": 7.441}, "sites": [["V", "2a", 0, 0, 0], ["Cr", "4c", 0, 0.5, 0], ["Rh", "2b", 0, 0, 0.5], ["Rh", "8f", 0.25, 0.25, 0.25]], "relaxed_in": "r²SCAN", "starting_structure": "a calculated one from the Alexandria database"}, "values": {"log_moment_slope_with_log_volume": 1.77, "hydrostatic_bulk_modulus_GPa": 215}, "ground_state": {"method": "r²SCAN", "program": "dft", "energy_above_hull_meV_per_atom": 86, "magnetic_order": "ferrimagnetic"}, "notes_on_the_results": {"notes": ["With 2% less and more volume (steps of 0.02 in ln V), and the shape and atoms relaxed, in the same magnetic order, the pressure changes by +4.50 and −4.08 GPa, which is a bulk modulus of 215 GPa. Each 1% of volume changes a by 0.36% and c by 0.29%.", "The integral of the spin density's size, which is 1.07 μB per atom, changes by −3.61% when squeezed and by +3.46% when stretched, so d ln m/d ln V is 1.77. The net moment changes by −0.080 and +0.068 μB per formula unit."]}, "run_times": {"this_property": ["r²SCAN relaxation in a fixed cell, 5 runs (8 atoms, 10×10×10 k-mesh, spin-polarised, 1 step): 13 to 27 s each on 16 vCPUs (Intel Xeon), summing to 94 s."]}}